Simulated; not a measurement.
{"formula": "EuIrIn4", "space_group": "Cmcm", "property": "magnetic moments under pressure", "method": {"name": "r²SCAN, from cells of slightly less and more volume with the shape and atoms relaxed, at 0 K", "program": "dft", "known_error": "In our tests of r²SCAN on three strongly magnetic metals, the net moment's fall with pressure was within 12% of the measured one in two of them, but three times too small in YFe₂, and in 29 crystals whose d ln m/d ln V was 1 or more, another meta-GGA found no magnetic order in half, and typically differed by a factor of two in the rest."}, "notes": ["The values leave out spin–orbit coupling.", "The remaining notes are on the crystal's structure and ground state.", "A real form can lie above another if it is made at high pressure or temperature. DFT can also misrank two forms, as r²SCAN puts rutile above anatase, and hcp Co above bcc.", "r²SCAN puts Eu's filled 4f levels too high, which narrows the gap of a compound of divalent Eu or closes it, and its volume can be 5% too small.", "r²SCAN can choose the wrong magnetic order in a metal."], "caution": "The crystal's structure or ground state is in some doubt; see the notes after the results.", "structure": {"cell": {"a": 4.493, "b": 17.055, "c": 7.422}, "sites": [["Eu", "4c", 0, 0.3744, 0.25], ["Ir", "4c", 0, 0.7253, 0.25], ["In", "4a", 0, 0, 0], ["In", "4c", 0, 0.5693, 0.25], ["In", "8f", 0, 0.1853, 0.0483]], "relaxed_in": "r²SCAN", "starting_structure": "a measured one from the Crystallography Open Database"}, "values": {"log_moment_slope_with_log_volume": 0.03, "hydrostatic_bulk_modulus_GPa": 68.2}, "ground_state": {"method": "r²SCAN", "program": "dft", "energy_above_hull_meV_per_atom": 12, "magnetic_order": "antiferromagnetic"}, "notes_on_the_results": {"notes": ["With 2% less and more volume (steps of 0.02 in ln V), and the shape and atoms relaxed, in the same magnetic order, the pressure changes by +1.44 and −1.29 GPa, which is a bulk modulus of 68.2 GPa. Each 1% of volume changes a by 0.24%, b by 0.34% and c by 0.42%.", "The integral of the spin density's size, which is 1.20 μB per atom, changes by −0.06% when squeezed and by +0.06% when stretched, so d ln m/d ln V is 0.03.", "The remaining notes are on the crystal's structure and ground state.", "Another structure of this formula, one built by analogy with a form of CaIrIn₄, in space group Pmma, lies 7 meV per atom below the crystal.", "Spin–orbit coupling takes the ground state's density of states at the Fermi level from 0.50 to 0.66 per eV per atom. So large a change may come from a sharp peak, and is then unreliable."]}, "run_times": {"this_property": ["r²SCAN relaxation in a fixed cell, 7 runs (24 atoms, 168 k-points, spin-polarised): from 62 s (2 steps) to 4.9 min (4 steps) on 16 vCPUs, summing to 24 min."]}}